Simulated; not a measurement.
{"formula": "Cu3Co3Te2O12", "space_group": "I2_13", "property": "band gap", "method": {"name": "HSE06, without phonons or spin–orbit coupling, but for the values that name the coupling", "program": "dft", "known_error": "In our tests on 44 magnetic insulators of 3d metals, HSE06 missed the measured gap, mostly an edge of absorption, by 0.7 eV on average, and was usually too wide."}, "notes": ["The least direct gap is taken within one spin.", "HSE06's band edges were sought on its k-mesh, at points where the ground state's bands lie at or near their edges, and where its own levels pointed to a narrower gap. So a place that symmetry doesn't fix is usually taken from those bands, and is only rough.", "Excitations within a partly filled d shell can absorb light far below this gap.", "That is with the moments along c, and is only an estimate, since a magnet's band edges may be other states in the two methods.", "Coordinates of k are in the reciprocal axes of the conventional cell.", "The remaining notes are on the crystal's structure and ground state.", "r²SCAN binds monovalent Cu in oxides too weakly against divalent Cu and the metal, by about 0.1 eV for each Cu atom in our test against measurement. So it makes Cu₂O unstable against CuO and Cu, though the real one is stable.", "r²SCAN+U can choose the wrong magnetic order, or give one to a crystal that really has none."], "caution": "The crystal's structure or ground state is in some doubt; see the notes after the results.", "values": {"band_gap_eV": 2.61, "gap_type": "between opposite spins", "valence_top_at": "near k = (0.67, 0.33, 0.33)", "conduction_bottom_at": "Γ", "least_direct_gap_eV": 2.86, "least_direct_gap_at": "Γ", "band_gap_with_spin_orbit_eV": 2.59, "sizes_of_the_largest_moments_within_atomic_spheres_μB": {"Co": 2.61, "Cu": 0.76}}, "structure": {"cell": {"a": 9.592}, "sites": [["Cu", "12b", 0.4702, 0, 0.25], ["Co", "12b", 0.965, 0, 0.25], ["Te", "8a", 0.2543, 0.2543, 0.2543], ["O", "24c", 0.1069, 0.3759, 0.8264], ["O", "24c", 0.1134, 0.1295, 0.3329]], "relaxed_in": "r²SCAN+U (U = 2.3 eV on Co)", "starting_structure": "a calculated one from the Materials Project"}, "ground_state": {"method": "r²SCAN+U", "program": "dft", "energy_above_hull_meV_per_atom": 18, "band_gap_eV": 1.05, "band_gap_with_spin_orbit_eV": 1.03, "magnetic_order": "ferrimagnetic", "kind_of_order_is_decided_in_this_method": false}, "notes_on_the_results": {"notes": ["The valence top is in the minority spin, and the conduction bottom in the other.", "The gap with spin–orbit coupling is HSE06's, less the 0.02 eV that the coupling takes from the gap in r²SCAN+U on this structure.", "The remaining notes are on the crystal's structure and ground state.", "The magnetic order is undecided, since the lowest states are too close to rank with confidence."]}, "run_times": {"this_property": ["HSE06 single point with band energies (40 atoms, 3×3×3 k-mesh, bands at 4 k-points, spin-polarised): 3.9 min on 32 vCPUs (Intel Xeon)."]}}